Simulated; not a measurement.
{"formula": "Sc2GeTe", "space_group": "R3m", "property": "band gap", "method": {"name": "HSE06, without phonons or spin–orbit coupling, but for the values that name the coupling", "program": "dft", "known_error": "In our tests HSE06 closed several narrow gaps, of up to 0.3 eV, and an optical one of 0.75 eV. A zero can also be false where the real crystal has a lower symmetry."}, "notes": ["The calculation keeps the crystal's symmetry, so it could miss a gap that needs orbitals or charges to order, or atoms to pair."], "caution": "The crystal's structure or ground state is in some doubt; see the notes after the results.", "structure": {"cell": {"a": 4.006, "c": 20.411}, "sites": [["Sc", "3a", 0, 0, 0], ["Sc", "3a", 0, 0, 0.191], ["Ge", "3a", 0, 0, 0.5931], ["Te", "3a", 0, 0, 0.7634]], "relaxed_in": "r²SCAN", "starting_structure": "a calculated one from the Alexandria database"}, "values": {"band_gap_eV": 0.0, "band_gap_with_spin_orbit_eV": 0.0}, "ground_state": {"method": "r²SCAN", "program": "dft", "energy_above_hull_meV_per_atom": 95, "band_gap_eV": 0.0, "band_gap_with_spin_orbit_eV": 0.0, "magnetic_order": "none"}, "notes_on_the_results": {"notes": ["The valence and conduction bands overlap, by at least 0.46 eV.", "When HSE06 is made self-consistent with spin–orbit coupling, any gap is still under 0.05 eV.", "The remaining notes are on the crystal's structure and ground state.", "The crystal lies 95 meV per atom above another structure of this formula, one built by analogy with a form of Sc₂CTe, in space group P6_3/mmc."]}, "run_times": {"this_property": ["HSE06 single point with band energies (4 atoms, 196 k-points, bands at 4 k-points): 21 s on 16 vCPUs (AMD EPYC).", "HSE06+SOC single point with band energies (4 atoms, 196 k-points, bands at 1 k-point): 78 s on 16 vCPUs (AMD EPYC).", "Together these used 26 vCPU-minutes."]}}